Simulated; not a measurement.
{"property": "XPS core-level shifts at a defect", "host": "silicon", "formula": "Si", "space_group": "Fd-3m", "defect": "Bi on a site of Si next to an interstitial N", "symbol": "Bi_Si–N_i(+2)", "charge": 2, "series": ["Core-level shifts of N in silicon", "Core-level shifts of Bi in silicon", "Core-level shifts of the host's atoms around a guest on a site of Si next to an interstitial N in silicon"], "method": "Every value is calculated by DFT, and not measured, in the plane-wave PAW program VASP 6.6.1. The cell has 216 sites, on a lattice from r²SCAN in our DFT code, with one mean-value k-point, a cutoff of 410 eV and the PAW files Bi_d, N and Si_GW. The start is the lowest state of this charge in an earlier search of many sites, shapes and spins, in r²SCAN and HSE06. Its relaxation is in the meta-GGA r²SCAN, as a closed shell. That state's bonds, charges and core levels are used to choose at most three atoms, within 5.5 Å of the defect. On that structure, r²SCAN, the screened hybrid HSE06 and the GGA PBEsol give each one's binding energy as the difference of two total energies (ΔSCF), without and with a whole core hole. Its electron leaves the cell, the valence electrons relax, and the atoms and the other core electrons are held. The hole has no spin, and there is no spin–orbit coupling. Such an energy holds a constant of the PAW file, so only its shift is given, from a reference in the same supercell. Our own code aligns each cell with the perfect one by its far atoms' core levels, and takes out the potential of a charged defect's images, as Kumagai and Oba's point charges (Phys. Rev. B 89, 195205) in the crystal's calculated static permittivity. The warm-ups start from neutral atoms' density, which in a charged cell draws a harmless warning from VASP's mixer (BRMIX).", "definitions": "A positive shift is to a higher binding energy. It's that between two peaks of one sample, with one Fermi level, in the limit of few defects. A defect that moves the Fermi level also moves all the peaks together, which isn't counted. A charged defect's own potential is counted, with no screening by free carriers or by a nearby defect of the other sign. The initial-state part is from the Kohn–Sham core level in the ground state, and the screening part is the rest, which is negative where the electrons screen the hole better than at the reference. The final state is the one that an SCF with a closed shell reached, and there are no satellites, widths or intensities. Few atoms lie beside a dilute defect, so a shift doesn't show that its peak could be seen. A small v is a vacancy.", "lab_check": "This method missed its lab check, whose mark was a mean miss of 25%. On 36 shifts of a host's atom with one or two known bonds changed, r²SCAN's mean miss was 0.63 eV, or 56% of the measured shifts' mean size (59% in HSE06 and 52% in PBEsol). Of the 34 that were measured at 0.3 eV or more, it gave 33 the right sign and 1 almost no shift, but it gave the smaller shift of Si–H in silicon the wrong sign. All are lines of O, C, Si, Ge or As, so no metal's line was checked, and none was measured at a lone defect in a bulk crystal. They are of the same bond at a surface, at an interface or in a film, where its strain, screening and charge differ. Our shift was too large in 13 of the 14 where our defect was charged (mostly O–H), and too small in 15 of the 22 where it was neutral. On 6 shifts between two forms of a guest, mostly in heavily doped or implanted samples, r²SCAN's mean miss was 2.55 eV (89%), with every sign right. Most of that miss is from two shifts in SiO₂ between forms of opposite charge, which it made about 2.5 times too large.", "known_error": "In our tests in r²SCAN, a cell about twice as large moved 35 shifts at 16 charged defects by a mean 0.02 eV (1.5% of their mean size) and at most 0.08, and 12 shifts at 6 neutral ones by a mean 0.04 eV (6%) and at most 0.15, at a deep defect in silicon. A cutoff of 600 eV with harder PAW files for the light elements moved 20 shifts by a mean 0.01 eV (0.7%). Like atoms' core levels in the perfect cells differ by up to 0.04 eV, and mostly by under 0.01, so a shift of under 0.1 eV means little. Searching 61 defects again, with three times the random moves, found a lower state at 7 of their 183 stable charges (4%).", "notes": ["With one k-point, atoms that should be alike beside a deep defect in silicon can differ in their places and shifts, and the most shifted of them is the one given. ", "Bi's PAW file holds its 5s and 5p shells frozen. It wasn't tested, but in our tests on gas molecules such files made W's and Pt's 4f shifts 31 and 4% larger than all-electron ΔSCF's in PySCF.", "In our tests on a few gas molecules, the frozen core of this PAW file for Si made Si 2p shifts about 10% larger than all-electron ΔSCF's in PySCF with bonds to F or Cl, and about 20% with bonds to O."], "lines": [{"line": "N 1s", "atom": "N1", "which": "the defect's own N", "neighbours_in_r²SCAN": "3 Si at 1.71 to 1.78 Å", "against": "the line of N_Si(-1) in the same crystal", "shift_eV": {"r²SCAN": 0.92, "HSE06": 0.98, "PBEsol": 0.81}, "agreement_between_methods": "The three methods agree on the sign. They span 0.17 eV, or 19% of their mean size.", "parts_in_r²SCAN_eV": {"initial_state": 0.57, "screening": 0.35}, "alignment_and_images_included_in_r²SCAN_eV": 0.71, "reference_sites_in_r²SCAN": [{"neighbours": "3 Si at 1.83 Å"}]}, {"line": "Bi 4f", "atom": "Bi2", "which": "the defect's own Bi", "neighbours_in_r²SCAN": "4 Si at 2.64 to 2.77 Å", "against": "the line of Bi_Si(+1) in the same crystal", "note": "With the hole the far atoms feel only part of the charge that they do of a hole in the perfect crystal (73% in r²SCAN and 66% in PBEsol). So some charge may have fallen towards that hole, or another final state may lie close by, and this shift is less sure.", "shift_eV": {"r²SCAN": 0.24, "HSE06": 0.3, "PBEsol": 0.2}, "agreement_between_methods": "The three methods agree on the sign. They span 0.10 eV, or 41% of their mean size.", "parts_in_r²SCAN_eV": {"initial_state": 0.33, "screening": -0.09}, "alignment_and_images_included_in_r²SCAN_eV": 0.21, "reference_sites_in_r²SCAN": [{"neighbours": "4 Si at 2.62 Å"}]}, {"line": "Si 2p", "atom": "Si4", "which": "the Si whose bonds the defect changes most, or one of several such, which is on or near a site of its own, 1.7 Å from the nearest part of the defect", "neighbours_in_r²SCAN": "1 N at 1.74 Å, 2 Si at 2.32 Å and 1 Bi at 2.77 Å", "against": "the line of Si in the perfect crystal", "shift_eV": {"r²SCAN": 1.63, "HSE06": 1.7, "PBEsol": 1.47}, "agreement_between_methods": "The three methods agree on the sign. They span 0.23 eV, or 14% of their mean size.", "parts_in_r²SCAN_eV": {"initial_state": 1.59, "screening": 0.04}, "alignment_and_images_included_in_r²SCAN_eV": 0.47, "reference_sites_in_r²SCAN": [{"neighbours": "4 Si at 2.36 Å"}]}], "structure_in_r²SCAN": {"shape": "One N lies between the sites, with 3 Si at 1.71 to 1.78 Å. One Bi lies 0.30 Å from a 4-fold site of Si, with 4 Si at 2.64 to 2.77 Å. Those two atoms are 3.83 Å apart.", "largest_force_eV_per_Å": 0.03, "triplet_above_the_closed_shell_at_this_structure_and_k_point_eV": 0.49, "nearest_and_most_shifted_atoms": {"columns": "atom, x, y and z (Å from the defect's middle), and initial-state shift (eV; Bi 4f, N 1s and Si 2p) from its own site in the perfect crystal, or for one of the defect's own atoms from its reference", "rows": ["N1 -1.298 1.303 -0.541 +0.57", "Bi2 1.298 -1.302 0.542 +0.33", "Si3 -1.129 1.128 1.150 +1.64", "Si4 -0.178 0.187 -1.270 +1.59", "Si5 -2.498 2.502 -1.075 +1.12", "Si6 3.002 0.019 2.066 +0.81", "Si7 -0.018 -3.005 2.073 +0.80", "Si8 2.931 -2.923 -0.928 +0.96", "Si9 -4.005 1.192 -2.273 +0.31", "Si10 -1.188 4.011 -2.272 +0.31", "Si11 -1.309 -1.558 -2.295 +0.51", "Si12 1.569 1.315 -2.292 +0.52", "Si13 0.279 2.664 2.102 +0.60", "Si14 -2.666 -0.273 2.103 +0.60", "Si15 0.163 2.642 -3.634 +0.43", "Si16 -2.639 -0.159 -3.636 +0.41", "Si17 -3.798 3.801 0.525 +0.65"]}, "references": {"Bi_Si(+1)": "One Bi lies on a 4-fold site of Si, with 4 Si at 2.62 Å.", "N_Si(-1)": "One N lies 0.76 Å from a 4-fold site of Si, with 3 Si at 1.83 Å."}, "primitive_cell_Å": ["0.0000 2.7221 -2.7221", "-2.7221 -2.7221 0.0000", "0.0000 2.7221 2.7221"], "supercell_matrix": [[-3, -6, -3], [-3, 0, 3], [-3, 0, -3]], "nearest_image_Å": 16.3}, "run_times": ["r²SCAN relaxation in VASP, with core levels and a triplet's single point, 3 runs (216 to 217 atoms): 1,048 to 2,706 s each on 16 vCPUs (AMD EPYC, Intel Xeon).", "r²SCAN relaxation of the perfect cell in VASP, with core levels and Bader charges (216 atoms): 645 s on 16 vCPUs (AMD EPYC).", "r²SCAN single point in VASP, and its Bader charges in critic2 (216 atoms): 600 s on 16 vCPUs (AMD EPYC).", "r²SCAN single points without a core hole and with each, in VASP, from a semilocal warm-up, 4 runs (216 to 217 atoms): 837 to 2,077 s each on 16 vCPUs (AMD EPYC, Intel Xeon).", "HSE06 single point without a core hole, in VASP, from a semilocal warm-up, 4 runs (216 to 217 atoms): 1,399 to 4,310 s each on 16 vCPUs (AMD EPYC, Intel Xeon).", "HSE06 single point with a core hole, in VASP, from a semilocal warm-up, 6 runs (216 to 217 atoms): 1,426 to 2,408 s each on 16 vCPUs (AMD EPYC, Intel Xeon).", "PBEsol single points without a core hole and with each, in VASP, from a semilocal warm-up, 4 runs (216 to 217 atoms): 415 to 912 s each on 16 vCPUs (AMD EPYC, Intel Xeon).", "PBEsol single point without a core hole, in VASP, from a semilocal warm-up (216 atoms): 205 s on 16 vCPUs (AMD EPYC)."]}